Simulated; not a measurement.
{"material": "amorphous Al₀.₉Ga₀.₁O₁.₅ on InAlAs₂", "family": "amorphous insulators on silicon, germanium and other cubic channels", "design": {"channel": "InAlAs2", "host": "Al", "guest": "Ga", "share": 0.1, "nitrogen": 0}, "what": "one periodic stack of amorphous Al₀.₉Ga₀.₁O₁.₅ and InAlAs₂(001), with two interfaces", "formula": "Al85Ga7In24As40O114", "method": "A stack is periodic, with two abrupt interfaces on InAlAs₂(001), and has no native oxide, interlayer, hydrogen or fixed charge. Both of the channel's faces end in Al and In. The insulator has just enough extra anions to take the electrons of the faces' cut bonds. The channel is an unstrained, ordered cell of eight atoms, and not a random alloy. The insulator was melted and quenched between the faces by the learned potential PET-MAD, with every mass set to 25 u, under restraints that keep the channel whole, its back bonds free of anions, the anions apart and the film unpolarised. Then r²SCAN relaxed it for up to about eight steps at one k-point, with the channel's inner planes held, and lined up the two sides by the potentials at their atoms. The insulator's edges are medians over 6 cells of the glass alone, which PET-MAD quenched and r²SCAN relaxed. They are from PBE0 with 1/ε∞ of exact exchange, in one snapshot of PET-MAD's zero-point and 300 K vibrations. The channel's edges are HSE06's at r²SCAN's lattice, with the valence edge raised as spin–orbit coupling raises r²SCAN's. The code is our DFT code, but for the channel's lattice and spin–orbit shift and the glass's ε∞, which are VASP's.", "check_against_measurements": {"summary": "This method failed its check, against internal photoemission from one group on 12 channels and photoemission from seven groups on silicon. Between channels, a change in the insulator's conduction edge over the channel's valence edge was 0.68 eV off (root mean square), where 0.5 was allowed and predicting no change gives 0.70. A change of insulator was 0.69 eV off for electrons, against 0.64, and 0.87 for holes, against 0.92. Without silica, both were about twice as far off as predicting no change. Against internal photoemission, the conduction edges of insulators other than silica lay 0.5 eV too low on silicon, on average, and 0.5 eV too high on germanium. Barriers for holes were 0.7 eV too high on average, and Al₂O₃'s and HfO₂'s on silicon 0.9 to 2.3 eV too high. Nine of the alloy channels weren't compared, SiGe among them. The channel's gap, which the barrier for electrons subtracts, is unchecked, as are the density, the permittivity and the bonds.", "properties": {}}, "caveats": ["The potential feels no long-range field, and it sets where the ions near the interface end up, and so the interface's dipole. Melting eight pairs again in r²SCAN moved their mean barriers by up to 0.7 eV, and the standard errors leave that out.", "A stack has a gap if r²SCAN gives it over 0.3 eV at its one k-point. The others are averaged in, and the mean is unsound if they are the majority.", "By our own rule, a cell is partly crystallised if its cations' strongest Bragg peak is over half a perfect crystal's. Glassy ones have 0.15 to 0.4 of it, and some lie between.", "The hybrid's gaps of these glasses can miss those of real films by about 2 eV either way. Silica's is 9.9 eV against a measured 8.9 (Afanas'ev and Stesmans, 2000)."], "against_photoemission": "This very pair wasn't compared. In the check's Al₂O₃ on InAlAs₂, the insulator's conduction edge over the channel's valence edge is 0.50 eV below one group's measured value, and the barrier for holes is 1.56 eV above what follows from that group's gap of the insulator. This design may miss by another amount.", "this_stack": {"electron_barrier_ev": 1.291, "hole_barrier_ev": 4.145, "r2scan_gap_at_one_k_point_ev": 1.807}, "mean_of_all_stacks": {"electron_barrier_ev": 1.444, "hole_barrier_ev": 3.992, "percent_with_a_gap": 100.0}, "partly_crystallised": false, "strongest_bragg_peak_of_the_cations": 0.167, "mean_atom_of_the_channel_faces": {"bonds_to_insulator_anions": 2.188, "bonds_to_insulator_cations": 0.5, "bonds_along_the_face": 0.0, "share_with_under_four_bonds": 0.062}, "largest_force_left_ev_angstrom": 0.045, "quench_ps": 14.4, "structure_from_learned_potential": {"lattice_angstrom": [[11.771, 0.0, 0.0], [0.0, 11.771, 0.0], [0.0, 0.0, 32.049]], "sites_fractional": [["Al", 0.0451, 0.0084, 0.4523], ["In", 0.2532, 0.2497, 0.4572], ["Al", 0.0197, 0.5345, 0.4376], ["In", 0.2397, 0.7475, 0.4634], ["Al", 0.4965, 0.9896, 0.4738], ["In", 0.7121, 0.2227, 0.4594], ["Al", 0.5174, 0.5094, 0.4602], ["In", 0.7183, 0.7317, 0.4643], ["As", 0.1159, 0.3724, 0.4103], ["As", 0.3943, 0.1232, 0.4156], ["As", 0.1259, 0.8679, 0.4081], ["As", 0.3875, 0.6328, 0.4164], ["As", 0.6124, 0.3718, 0.4114], ["As", 0.8874, 0.1234, 0.4174], ["As", 0.6078, 0.8792, 0.4181], ["As", 0.8651, 0.638, 0.41], ["Al", 0.9938, 0.2457, 0.3673], ["In", 0.2583, 0.0083, 0.3671], ["Al", 0.9973, 0.7513, 0.3659], ["In", 0.258, 0.5073, 0.3679], ["Al", 0.4976, 0.2477, 0.3673], ["In", 0.75, 0.9981, 0.3701], ["Al", 0.4994, 0.7538, 0.3693], ["In", 0.7456, 0.4952, 0.366], ["As", 0.1142, 0.125, 0.3214], ["As", 0.3858, 0.375, 0.3214], ["As", 0.1142, 0.625, 0.3214], ["As", 0.3858, 0.875, 0.3214], ["As", 0.6142, 0.125, 0.3214], ["As", 0.8858, 0.375, 0.3214], ["As", 0.6142, 0.625, 0.3214], ["As", 0.8858, 0.875, 0.3214], ["Al", 0.0, 0.0, 0.2755], ["In", 0.25, 0.25, 0.2755], ["Al", 0.0, 0.5, 0.2755], ["In", 0.25, 0.75, 0.2755], ["Al", 0.5, 0.0, 0.2755], ["In", 0.75, 0.25, 0.2755], ["Al", 0.5, 0.5, 0.2755], ["In", 0.75, 0.75, 0.2755], ["As", 0.1142, 0.375, 0.2295], ["As", 0.3858, 0.125, 0.2295], ["As", 0.1142, 0.875, 0.2295], ["As", 0.3858, 0.625, 0.2295], ["As", 0.6142, 0.375, 0.2295], ["As", 0.8858, 0.125, 0.2295], ["As", 0.6142, 0.875, 0.2295], ["As", 0.8858, 0.625, 0.2295], ["Al", 0.0, 0.25, 0.1836], ["In", 0.25, 0.0, 0.1836], ["Al", 0.0, 0.75, 0.1836], ["In", 0.25, 0.5, 0.1836], ["Al", 0.5, 0.25, 0.1836], ["In", 0.75, 0.0, 0.1836], ["Al", 0.5, 0.75, 0.1836], ["In", 0.75, 0.5, 0.1836], ["As", 0.1142, 0.125, 0.1377], ["As", 0.3858, 0.375, 0.1377], ["As", 0.1142, 0.625, 0.1377], ["As", 0.3858, 0.875, 0.1377], ["As", 0.6142, 0.125, 0.1377], ["As", 0.8858, 0.375, 0.1377], ["As", 0.6142, 0.625, 0.1377], ["As", 0.8858, 0.875, 0.1377], ["Al", 0.9999, 0.0023, 0.0925], ["In", 0.257, 0.2483, 0.0919], ["Al", 0.9924, 0.5047, 0.0911], ["In", 0.253, 0.7507, 0.0917], ["Al", 0.5059, 0.0012, 0.0895], ["In", 0.7597, 0.2443, 0.0897], ["Al", 0.5057, 0.4972, 0.0933], ["In", 0.7504, 0.7521, 0.0889], ["As", 0.115, 0.3788, 0.0501], ["As", 0.4132, 0.1509, 0.0439], ["As", 0.1227, 0.8875, 0.0478], ["As", 0.3888, 0.6165, 0.0503], ["As", 0.63, 0.3849, 0.0467], ["As", 0.9029, 0.126, 0.042], ["As", 0.6107, 0.8697, 0.042], ["As", 0.8856, 0.6263, 0.0395], ["Al", 0.0367, 0.2557, 0.997], ["In", 0.2496, 0.0426, 0.0115], ["Al", 0.0283, 0.7451, 0.0012], ["In", 0.2364, 0.5101, 0.0034], ["Al", 0.5243, 0.3047, 0.9886], ["In", 0.7523, 0.0005, 0.9998], ["Al", 0.4709, 0.7109, 0.9884], ["In", 0.7198, 0.5245, 0.991], ["O", 0.5277, 0.6029, 0.6092], ["O", 0.7793, 0.8589, 0.8257], ["O", 0.4265, 0.0622, 0.7474], ["Al", 0.9837, 0.3544, 0.9046], ["O", 0.3468, 0.4917, 0.5767], ["O", 0.7914, 0.3516, 0.8332], ["Al", 0.8676, 0.7495, 0.7152], ["O", 0.0487, 0.9729, 0.6595], ["Al", 0.8843, 0.7636, 0.5586], ["Al", 0.1862, 0.1195, 0.9282], ["Ga", 0.7557, 0.0856, 0.6164], ["O", 0.5606, 0.182, 0.786], ["Al", 0.8434, 0.5234, 0.6569], ["O", 0.8949, 0.1196, 0.5936], ["O", 0.6277, 0.1541, 0.5898], ["O", 0.6991, 0.2861, 0.6556], ["Al", 0.2123, 0.3141, 0.8428], ["O", 0.1925, 0.8238, 0.9228], ["Al", 0.1741, 0.2632, 0.7544], ["O", 0.7686, 0.7404, 0.7545], ["O", 0.7287, 0.6153, 0.8594], ["Al", 0.3494, 0.7374, 0.7006], ["Al", 0.8209, 0.3874, 0.778], ["O", 0.8771, 0.4065, 0.6878], ["O", 0.1062, 0.5759, 0.7401], ["O", 0.7869, 0.8211, 0.5216], ["Al", 0.2808, 0.636, 0.561], ["Al", 0.0459, 0.1241, 0.6208], ["O", 0.2247, 0.1826, 0.8788], ["O", 0.9265, 0.0241, 0.7341], ["O", 0.8119, 0.1085, 0.9481], ["Al", 0.0901, 0.3048, 0.6582], ["Al", 0.0686, 0.5691, 0.625], ["O", 0.4492, 0.8442, 0.9627], ["O", 0.5646, 0.1205, 0.4866], ["O", 0.1114, 0.372, 0.878], ["Al", 0.9261, 0.0887, 0.9152], ["O", 0.2988, 0.2224, 0.7242], ["Al", 0.9951, 0.6065, 0.8764], ["O", 0.6845, 0.1678, 0.8721], ["Al", 0.3262, 0.122, 0.8463], ["O", 0.3822, 0.7652, 0.6488], ["Al", 0.1964, 0.5018, 0.8859], ["O", 0.9288, 0.5287, 0.6111], ["Al", 0.6758, 0.8785, 0.5513], ["Al", 0.1476, 0.0115, 0.7961], ["O", 0.4338, 0.8871, 0.8894], ["O", 0.5625, 0.3761, 0.5952], ["Al", 0.0999, 0.7006, 0.7101], ["O", 0.7077, 0.5502, 0.6403], ["Al", 0.6771, 0.6185, 0.7603], ["O", 0.1732, 0.7654, 0.5251], ["O", 0.4596, 0.4839, 0.6677], ["O", 0.844, 0.2523, 0.7491], ["O", 0.4904, 0.587, 0.893], ["Ga", 0.1161, 0.8949, 0.5512], ["O", 0.3915, 0.7323, 0.5607], ["O", 0.0707, 0.6961, 0.6549], ["O", 0.9606, 0.8251, 0.9635], ["O", 0.0324, 0.9403, 0.8143], ["O", 0.7343, 0.5355, 0.5555], ["O", 0.7201, 0.4893, 0.7756], ["Al", 0.329, 0.8894, 0.9303], ["O", 0.0023, 0.8085, 0.7261], ["Al", 0.4152, 0.2222, 0.7617], ["Al", 0.674, 0.8428, 0.785], ["O", 0.9128, 0.4787, 0.8847], ["O", 0.9759, 0.3271, 0.9567], ["O", 0.1003, 0.4611, 0.66], ["O", 0.4438, 0.2196, 0.6509], ["O", 0.4677, 0.4225, 0.9666], ["Ga", 0.8299, 0.2531, 0.6834], ["O", 0.0904, 0.3203, 0.7157], ["O", 0.0892, 0.5743, 0.8355], ["Al", 0.4568, 0.4712, 0.6121], ["O", 0.6565, 0.7754, 0.9016], ["Al", 0.0787, 0.0999, 0.5221], ["Ga", 0.075, 0.8387, 0.6315], ["Al", 0.3192, 0.163, 0.6712], ["O", 0.553, 0.9326, 0.8076], ["O", 0.9535, 0.4512, 0.7716], ["O", 0.1439, 0.611, 0.5815], ["O", 0.5287, 0.3475, 0.8449], ["O", 0.0239, 0.4621, 0.5307], ["Al", 0.4301, 0.4269, 0.8182], ["Al", 0.0848, 0.5021, 0.7896], ["Al", 0.7688, 0.4739, 0.8713], ["O", 0.0676, 0.2865, 0.6006], ["O", 0.771, 0.1401, 0.5208], ["O", 0.6325, 0.3114, 0.5184], ["Al", 0.8962, 0.9577, 0.8324], ["O", 0.9384, 0.642, 0.5365], ["O", 0.6149, 0.6022, 0.4798], ["Al", 0.0885, 0.6095, 0.5238], ["O", 0.1819, 0.9805, 0.7432], ["O", 0.9706, 0.2037, 0.6635], ["Al", 0.936, 0.1442, 0.768], ["Al", 0.6723, 0.1278, 0.9269], ["O", 0.2146, 0.7898, 0.7041], ["O", 0.86, 0.102, 0.8144], ["O", 0.4642, 0.0972, 0.8575], ["O", 0.5966, 0.2181, 0.9566], ["O", 0.1162, 0.0574, 0.5723], ["Al", 0.5573, 0.8748, 0.9233], ["O", 0.2824, 0.9926, 0.8237], ["O", 0.357, 0.6493, 0.9582], ["O", 0.6048, 0.7539, 0.6534], ["Al", 0.5593, 0.2064, 0.8423], ["Al", 0.0521, 0.9499, 0.7142], ["Al", 0.4226, 0.9167, 0.8357], ["Al", 0.3964, 0.651, 0.8553], ["Ga", 0.01, 0.4586, 0.7143], ["O", 0.1552, 0.18, 0.9774], ["O", 0.4375, 0.3816, 0.7611], ["Al", 0.8714, 0.2132, 0.5511], ["O", 0.5963, 0.6475, 0.9671], ["O", 0.208, 0.8696, 0.6033], ["O", 0.6336, 0.9895, 0.9381], ["O", 0.0923, 0.5907, 0.9157], ["Al", 0.6804, 0.633, 0.5912], ["O", 0.9276, 0.7402, 0.8798], ["O", 0.5632, 0.9289, 0.5223], ["O", 0.3776, 0.6194, 0.7324], ["O", 0.6089, 0.7585, 0.5714], ["Al", 0.6285, 0.622, 0.9112], ["O", 0.8281, 0.3531, 0.5629], ["Al", 0.575, 0.2537, 0.6298], ["Al", 0.7925, 0.988, 0.7102], ["O", 0.0869, 0.1533, 0.7808], ["O", 0.7635, 0.0881, 0.6735], ["Al", 0.8136, 0.2109, 0.8492], ["O", 0.1484, 0.6662, 0.9878], ["O", 0.2332, 0.3191, 0.5206], ["Al", 0.7801, 0.7568, 0.8679], ["O", 0.8023, 0.7264, 0.6036], ["O", 0.0257, 0.9645, 0.5056], ["Al", 0.6266, 0.167, 0.5338], ["Al", 0.5617, 0.0391, 0.7694], ["Ga", 0.0946, 0.3332, 0.5481], ["O", 0.3696, 0.9142, 0.4933], ["O", 0.1835, 0.1818, 0.6507], ["O", 0.1635, 0.3725, 0.7929], ["O", 0.3841, 0.7749, 0.8226], ["O", 0.329, 0.0032, 0.6729], ["Al", 0.5839, 0.599, 0.6644], ["O", 0.0857, 0.6307, 0.4679], ["O", 0.8968, 0.9615, 0.8869], ["O", 0.2617, 0.4656, 0.9369], ["Al", 0.4295, 0.8694, 0.5407], ["O", 0.1444, 0.1121, 0.4725], ["O", 0.2445, 0.5663, 0.5138], ["O", 0.8096, 0.8581, 0.6821], ["Al", 0.2094, 0.674, 0.9353], ["O", 0.2945, 0.0274, 0.9443], ["O", 0.4426, 0.9135, 0.5945], ["O", 0.4317, 0.5741, 0.8093], ["O", 0.313, 0.2241, 0.8062], ["O", 0.2752, 0.6351, 0.8838], ["Al", 0.3288, 0.9586, 0.7268], ["O", 0.7201, 0.9377, 0.6009], ["O", 0.0641, 0.0356, 0.9225], ["O", 0.8942, 0.6185, 0.6947], ["Al", 0.3311, 0.9043, 0.6307], ["Al", 0.4035, 0.5173, 0.9338], ["O", 0.4084, 0.8325, 0.7386], ["O", 0.9254, 0.2182, 0.8852], ["Al", 0.6802, 0.3953, 0.5585], ["Al", 0.4896, 0.756, 0.6075], ["O", 0.5889, 0.5757, 0.7184], ["O", 0.4276, 0.4254, 0.4889], ["O", 0.7059, 0.4922, 0.9228], ["Al", 0.7303, 0.8225, 0.637], ["O", 0.3091, 0.4246, 0.8532], ["O", 0.9909, 0.8442, 0.5823], ["Al", 0.458, 0.4923, 0.7232], ["Ga", 0.0224, 0.8711, 0.9154], ["O", 0.6843, 0.9681, 0.7482], ["Al", 0.3216, 0.4409, 0.5239], ["Al", 0.4363, 0.7068, 0.7765], ["O", 0.9987, 0.2233, 0.5231], ["Al", 0.891, 0.5011, 0.5578], ["O", 0.5848, 0.7196, 0.7844]]}, "structure_after_r2scan": {"lattice_angstrom": [[11.771, 0.0, 0.0], [0.0, 11.771, 0.0], [0.0, 0.0, 32.049]], "sites_fractional": [["Al", 0.0391, 0.9959, 0.4522], ["In", 0.2452, 0.2366, 0.4573], ["Al", 0.0119, 0.5275, 0.4355], ["In", 0.2289, 0.7331, 0.4637], ["Al", 0.4888, 0.972, 0.4745], ["In", 0.701, 0.2076, 0.4604], ["Al", 0.5114, 0.5006, 0.4617], ["In", 0.7155, 0.7197, 0.4637], ["As", 0.1117, 0.3647, 0.4108], ["As", 0.3902, 0.1158, 0.416], ["As", 0.1224, 0.8581, 0.4081], ["As", 0.383, 0.6259, 0.4176], ["As", 0.6075, 0.3631, 0.4131], ["As", 0.883, 0.1181, 0.4186], ["As", 0.6047, 0.8704, 0.4185], ["As", 0.8595, 0.6331, 0.4079], ["Al", 0.9897, 0.2413, 0.3672], ["In", 0.2534, 0.0023, 0.3674], ["Al", 0.9935, 0.7471, 0.365], ["In", 0.2537, 0.5019, 0.3684], ["Al", 0.4928, 0.2432, 0.3674], ["In", 0.7459, 0.9939, 0.3705], ["Al", 0.4951, 0.7486, 0.3694], ["In", 0.7385, 0.4867, 0.3659], ["As", 0.1142, 0.125, 0.3214], ["As", 0.3858, 0.375, 0.3214], ["As", 0.1142, 0.625, 0.3214], ["As", 0.3858, 0.875, 0.3214], ["As", 0.6142, 0.125, 0.3214], ["As", 0.8858, 0.375, 0.3214], ["As", 0.6142, 0.625, 0.3214], ["As", 0.8858, 0.875, 0.3214], ["Al", 0.0, 0.0, 0.2755], ["In", 0.25, 0.25, 0.2755], ["Al", 0.0, 0.5, 0.2755], ["In", 0.25, 0.75, 0.2755], ["Al", 0.5, 0.0, 0.2755], ["In", 0.75, 0.25, 0.2755], ["Al", 0.5, 0.5, 0.2755], ["In", 0.75, 0.75, 0.2755], ["As", 0.1142, 0.375, 0.2295], ["As", 0.3858, 0.125, 0.2295], ["As", 0.1142, 0.875, 0.2295], ["As", 0.3858, 0.625, 0.2295], ["As", 0.6142, 0.375, 0.2295], ["As", 0.8858, 0.125, 0.2295], ["As", 0.6142, 0.875, 0.2295], ["As", 0.8858, 0.625, 0.2295], ["Al", 0.0, 0.25, 0.1836], ["In", 0.25, 0.0, 0.1836], ["Al", 0.0, 0.75, 0.1836], ["In", 0.25, 0.5, 0.1836], ["Al", 0.5, 0.25, 0.1836], ["In", 0.75, 0.0, 0.1836], ["Al", 0.5, 0.75, 0.1836], ["In", 0.75, 0.5, 0.1836], ["As", 0.1142, 0.125, 0.1377], ["As", 0.3858, 0.375, 0.1377], ["As", 0.1142, 0.625, 0.1377], ["As", 0.3858, 0.875, 0.1377], ["As", 0.6142, 0.125, 0.1377], ["As", 0.8858, 0.375, 0.1377], ["As", 0.6142, 0.625, 0.1377], ["As", 0.8858, 0.875, 0.1377], ["Al", 0.0008, 0.0007, 0.0926], ["In", 0.2557, 0.2488, 0.0921], ["Al", 0.9903, 0.5051, 0.0912], ["In", 0.2523, 0.7503, 0.0928], ["Al", 0.5077, 0.9997, 0.0894], ["In", 0.7593, 0.2434, 0.0897], ["Al", 0.5057, 0.4956, 0.0928], ["In", 0.7477, 0.7528, 0.0896], ["As", 0.1083, 0.3749, 0.0505], ["As", 0.4119, 0.1487, 0.0444], ["As", 0.1203, 0.8815, 0.0478], ["As", 0.3827, 0.613, 0.0509], ["As", 0.6223, 0.3755, 0.0453], ["As", 0.9009, 0.1216, 0.0419], ["As", 0.6065, 0.8641, 0.0411], ["As", 0.8767, 0.6216, 0.0398], ["Al", 0.0353, 0.2476, 0.9981], ["In", 0.2495, 0.0362, 0.0136], ["Al", 0.0197, 0.7394, 0.0027], ["In", 0.2289, 0.506, 0.0046], ["Al", 0.509, 0.2914, 0.9887], ["In", 0.7579, 0.9862, 0.0004], ["Al", 0.4582, 0.6987, 0.9879], ["In", 0.71, 0.517, 0.9913], ["O", 0.5164, 0.5821, 0.6094], ["O", 0.7613, 0.8458, 0.8273], ["O", 0.4151, 0.0465, 0.7478], ["Al", 0.9704, 0.3397, 0.9035], ["O", 0.3327, 0.4741, 0.5778], ["O", 0.7728, 0.3324, 0.8327], ["Al", 0.8534, 0.7297, 0.7158], ["O", 0.0361, 0.9506, 0.6594], ["Al", 0.8752, 0.7408, 0.5593], ["Al", 0.184, 0.1208, 0.9316], ["Ga", 0.7484, 0.0615, 0.6158], ["O", 0.5481, 0.1678, 0.7861], ["Al", 0.8302, 0.502, 0.6579], ["O", 0.8881, 0.0946, 0.5935], ["O", 0.6219, 0.1372, 0.5914], ["O", 0.6787, 0.2696, 0.6619], ["Al", 0.2001, 0.3022, 0.8434], ["O", 0.1816, 0.8182, 0.9248], ["Al", 0.1611, 0.2422, 0.7554], ["O", 0.7575, 0.7237, 0.7561], ["O", 0.6993, 0.5913, 0.8577], ["Al", 0.3334, 0.7189, 0.7009], ["Al", 0.8052, 0.3669, 0.7776], ["O", 0.8642, 0.3852, 0.6886], ["O", 0.091, 0.5541, 0.7403], ["O", 0.7803, 0.8013, 0.5225], ["Al", 0.2624, 0.6284, 0.559], ["Al", 0.0356, 0.1013, 0.6215], ["O", 0.2175, 0.1742, 0.8803], ["O", 0.9154, 0.0037, 0.7336], ["O", 0.7991, 0.0974, 0.9475], ["Al", 0.0771, 0.2827, 0.6585], ["Al", 0.0558, 0.5453, 0.6246], ["O", 0.4389, 0.8339, 0.9637], ["O", 0.5551, 0.1018, 0.4881], ["O", 0.0986, 0.36, 0.8782], ["Al", 0.9182, 0.0857, 0.9166], ["O", 0.2861, 0.204, 0.7247], ["Al", 0.9747, 0.5922, 0.8755], ["O", 0.6694, 0.1507, 0.872], ["Al", 0.3102, 0.1071, 0.8462], ["O", 0.3725, 0.7456, 0.6495], ["Al", 0.1772, 0.4958, 0.8837], ["O", 0.9157, 0.5039, 0.6121], ["Al", 0.6668, 0.8559, 0.5513], ["Al", 0.1336, 0.9889, 0.7958], ["O", 0.421, 0.8743, 0.8901], ["O", 0.5506, 0.3557, 0.5966], ["Al", 0.0832, 0.6771, 0.7095], ["O", 0.6952, 0.5292, 0.6411], ["Al", 0.6636, 0.6024, 0.7606], ["O", 0.1724, 0.7472, 0.5272], ["O", 0.4457, 0.4661, 0.6681], ["O", 0.8308, 0.2298, 0.7503], ["O", 0.4707, 0.5686, 0.8934], ["Ga", 0.108, 0.8753, 0.552], ["O", 0.383, 0.7125, 0.5603], ["O", 0.0531, 0.6721, 0.6545], ["O", 0.9522, 0.8245, 0.9658], ["O", 0.0175, 0.9166, 0.8122], ["O", 0.723, 0.5122, 0.5564], ["O", 0.7086, 0.4726, 0.7746], ["Al", 0.3203, 0.8813, 0.9317], ["O", 0.9886, 0.7868, 0.726], ["Al", 0.4025, 0.2073, 0.7622], ["Al", 0.661, 0.829, 0.7847], ["O", 0.8955, 0.4613, 0.8843], ["O", 0.9709, 0.3014, 0.9548], ["O", 0.0882, 0.4385, 0.6603], ["O", 0.4303, 0.1995, 0.651], ["O", 0.4427, 0.4087, 0.9691], ["Ga", 0.816, 0.2321, 0.6841], ["O", 0.0778, 0.2972, 0.7161], ["O", 0.0745, 0.5547, 0.836], ["Al", 0.4429, 0.4517, 0.6124], ["O", 0.6365, 0.7558, 0.9003], ["Al", 0.0747, 0.0803, 0.5226], ["Ga", 0.0646, 0.8153, 0.632], ["Al", 0.3065, 0.1439, 0.6717], ["O", 0.5411, 0.9181, 0.8068], ["O", 0.9391, 0.4287, 0.7722], ["O", 0.1294, 0.5906, 0.5812], ["O", 0.5088, 0.3287, 0.8458], ["O", 0.0114, 0.4375, 0.5317], ["Al", 0.4164, 0.4144, 0.8187], ["Al", 0.069, 0.4822, 0.79], ["Al", 0.7506, 0.4544, 0.8712], ["O", 0.0587, 0.2643, 0.6011], ["O", 0.7622, 0.1182, 0.5218], ["O", 0.6236, 0.2907, 0.5192], ["Al", 0.8864, 0.934, 0.8349], ["O", 0.9264, 0.6178, 0.5375], ["O", 0.6119, 0.5916, 0.4805], ["Al", 0.0743, 0.5813, 0.5241], ["O", 0.1701, 0.9592, 0.7429], ["O", 0.9562, 0.1839, 0.6631], ["Al", 0.9229, 0.1208, 0.7689], ["Al", 0.6578, 0.1133, 0.9275], ["O", 0.197, 0.7664, 0.702], ["O", 0.8478, 0.0794, 0.8156], ["O", 0.4489, 0.0767, 0.8553], ["O", 0.5791, 0.2075, 0.9547], ["O", 0.1094, 0.0362, 0.5731], ["Al", 0.5457, 0.8601, 0.9233], ["O", 0.266, 0.9769, 0.8245], ["O", 0.3434, 0.64, 0.9577], ["O", 0.5941, 0.7329, 0.6536], ["Al", 0.5447, 0.189, 0.8424], ["Al", 0.0403, 0.9271, 0.7141], ["Al", 0.4126, 0.9064, 0.8364], ["Al", 0.3811, 0.6388, 0.8555], ["Ga", 0.9974, 0.4344, 0.7149], ["O", 0.1622, 0.1799, 0.9815], ["O", 0.4235, 0.3669, 0.7618], ["Al", 0.8637, 0.1904, 0.5516], ["O", 0.582, 0.6325, 0.9666], ["O", 0.1983, 0.8465, 0.6046], ["O", 0.6234, 0.9739, 0.937], ["O", 0.0731, 0.585, 0.9147], ["Al", 0.6693, 0.611, 0.5917], ["O", 0.8966, 0.7148, 0.8754], ["O", 0.555, 0.9075, 0.5225], ["O", 0.3635, 0.6029, 0.7333], ["O", 0.5996, 0.7371, 0.572], ["Al", 0.6099, 0.6025, 0.9105], ["O", 0.8167, 0.3289, 0.5644], ["Al", 0.5633, 0.2343, 0.6317], ["Al", 0.7817, 0.9691, 0.7097], ["O", 0.0742, 0.1313, 0.7813], ["O", 0.7522, 0.0681, 0.6727], ["Al", 0.798, 0.1916, 0.8483], ["O", 0.1358, 0.6575, 0.9875], ["O", 0.2266, 0.301, 0.5215], ["Al", 0.7546, 0.7321, 0.8651], ["O", 0.7922, 0.7044, 0.6042], ["O", 0.0234, 0.9454, 0.5051], ["Al", 0.6189, 0.1468, 0.5349], ["Al", 0.5514, 0.025, 0.769], ["Ga", 0.0874, 0.3114, 0.5487], ["O", 0.3612, 0.8999, 0.4939], ["O", 0.1699, 0.1587, 0.6521], ["O", 0.1476, 0.3529, 0.7933], ["O", 0.3749, 0.7632, 0.8232], ["O", 0.3189, 0.9842, 0.6733], ["Al", 0.5707, 0.5786, 0.6647], ["O", 0.0723, 0.6185, 0.4695], ["O", 0.9074, 0.9522, 0.8887], ["O", 0.2412, 0.4635, 0.936], ["Al", 0.4204, 0.8508, 0.5409], ["O", 0.1389, 0.0978, 0.4731], ["O", 0.2299, 0.5459, 0.5139], ["O", 0.796, 0.8378, 0.6825], ["Al", 0.194, 0.6623, 0.9347], ["O", 0.2869, 0.0197, 0.9454], ["O", 0.4325, 0.8929, 0.5949], ["O", 0.4198, 0.5615, 0.81], ["O", 0.2992, 0.2093, 0.8064], ["O", 0.2568, 0.6299, 0.8826], ["Al", 0.3178, 0.9439, 0.7273], ["O", 0.7094, 0.9154, 0.601], ["O", 0.0567, 0.0425, 0.9296], ["O", 0.8781, 0.5982, 0.6957], ["Al", 0.3215, 0.8842, 0.6313], ["Al", 0.3853, 0.5043, 0.9345], ["O", 0.3901, 0.8152, 0.7387], ["O", 0.9109, 0.2067, 0.8834], ["Al", 0.6687, 0.3727, 0.56], ["Al", 0.4785, 0.7346, 0.6074], ["O", 0.5749, 0.5587, 0.7188], ["O", 0.4221, 0.4173, 0.4909], ["O", 0.6909, 0.4759, 0.9232], ["Al", 0.7191, 0.8008, 0.637], ["O", 0.2933, 0.4162, 0.8523], ["O", 0.9825, 0.8222, 0.5822], ["Al", 0.4439, 0.4765, 0.7235], ["Ga", 0.0285, 0.8819, 0.9226], ["O", 0.6733, 0.9526, 0.7478], ["Al", 0.313, 0.4255, 0.5251], ["Al", 0.4227, 0.6931, 0.7768], ["O", 0.9912, 0.2013, 0.524], ["Al", 0.8786, 0.4769, 0.5587], ["O", 0.5714, 0.7061, 0.783]]}, "definitions": "The barrier for holes is the channel's valence edge less the insulator's, and that for electrons is the insulator's conduction edge less the channel's. By our own rule, the glass's valence edge passes over one filled level for every 20 anions, which in oxides usually puts it 0.2 to 0.7 eV under the highest, and with nitrogen can put it further. Its conduction edge passes over up to as many empty levels that are spread over fewer than ten atoms.", "run_times": ["r²SCAN and HSE06 on the channel's crystal in our DFT code (8 atoms): 322 s on 16 vCPUs (Intel Xeon).", "melt, quench and vibrations of the glass with PET-MAD, 6 runs (125 atoms): 2,882 to 3,469 s each on 4 vCPUs (AMD EPYC).", "r²SCAN relaxation of the glass in our DFT code, 6 runs (125 atoms): 82 to 259 s each on 16 vCPUs (AMD EPYC).", "levels of the glass in our DFT code, once with HSE06 and twice with dielectric-dependent PBE0, 6 runs (125 atoms): 186 to 327 s each on 16 vCPUs (AMD EPYC).", "melt and quench of the insulator on the channel with PET-MAD, 10 runs (270 atoms): 1,144 to 2,047 s each on 16 vCPUs (AMD EPYC).", "r²SCAN relaxation of the stack in our DFT code, 10 runs (270 atoms): 190 to 489 s each on 16 vCPUs (AMD EPYC, Intel Xeon)."]}